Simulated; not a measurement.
{"series": "Ions by the loss of O2CH from MCl3(O2CH), in the gas", "what_changes": "the central atom, M", "about": "These values are gathered from the members' own records, and the series may have further members that aren't given here. A pair of members is compared in the methods that have both. The methods disagree on it if two put it in opposite orders, each by more than any stated margin, and it's otherwise too close to tell if one is within that margin. Signs are counted likewise. A percentage is null where the mean size is within the margin. Agreement between methods doesn't show that they're right.", "quantities": [{"quantity": "the threshold at 0 K of dissociative attachment, with the electron on what is lost, in eV", "methods_and_checks": ["A threshold is the least energy that an electron has to bring for the parts at rest, with no barrier or resonance calculated, and a negative one means that the step gives out energy. Single points in PySCF, in a triple-zeta basis with diffuse functions (quadruple zeta for CCSD(T)), on ωB97X-D3(BJ) structures, with a shared spin–orbit shift and, unless the value is vertical, zero-point energy. A member may never have been made. Each ion has the lowest form that any start reached. Other isomers weren't searched for, and may lie lower. Thresholds of attachment aren't checked against measurements."], "members": [{"member": "e⁻ + TiCl3(O2CH) → TiCl3 + O2CH⁻", "note": "ωB97M-V is 0.43 eV from CCSD(T) for this value, so the main value is unsure.", "ωB97M-V": 0.32, "PBE0-D3(BJ)": 0.46, "r²SCAN-D4": 0.82, "B2GP-PLYP-D3(BJ)": 0.69, "CCSD(T)": 0.75}, {"member": "e⁻ + ZrCl3(O2CH) → ZrCl3 + O2CH⁻", "ωB97M-V": 1.79, "PBE0-D3(BJ)": 1.73, "r²SCAN-D4": 1.8, "B2GP-PLYP-D3(BJ)": 1.87, "CCSD(T)": 1.88}, {"member": "e⁻ + HfCl3(O2CH) → HfCl3 + O2CH⁻", "ωB97M-V": 2.19, "PBE0-D3(BJ)": 2.08, "r²SCAN-D4": 2.12, "B2GP-PLYP-D3(BJ)": 2.22, "CCSD(T)": 2.21}, {"member": "e⁻ + SiCl3(O2CH) → SiCl3 + O2CH⁻", "ωB97M-V": 1.62, "PBE0-D3(BJ)": 1.38, "r²SCAN-D4": 1.35, "B2GP-PLYP-D3(BJ)": 1.54, "CCSD(T)": 1.63}, {"member": "e⁻ + GeCl3(O2CH) → GeCl3 + O2CH⁻", "ωB97M-V": 0.33, "PBE0-D3(BJ)": 0.24, "r²SCAN-D4": 0.2, "B2GP-PLYP-D3(BJ)": 0.39, "CCSD(T)": 0.48}, {"member": "e⁻ + SnCl3(O2CH) → SnCl3 + O2CH⁻", "ωB97M-V": 0.16, "PBE0-D3(BJ)": 0.04, "r²SCAN-D4": 0.07, "B2GP-PLYP-D3(BJ)": 0.12, "CCSD(T)": 0.26}], "agreement": {"margin": 0.05, "all methods": {"on_each_member's_sign": {"agree": 5, "disagree": 0, "too_close_to_tell": 1}, "on_each_pair's_order": {"agree": 14, "disagree": 0, "too_close_to_tell": 1}}, "PBE0-D3(BJ) against ωB97M-V": {"on_each_member's_sign": {"agree": 5, "disagree": 0, "too_close_to_tell": 1}, "on_each_pair's_order": {"agree": 14, "disagree": 0, "too_close_to_tell": 1}, "mean_difference": -0.08, "mean_absolute_difference_as_percent_of_the_mean_size": 11.9, "mean_absolute_difference_in_changes_between_members_as_percent_of_their_mean_size": 13.2}, "r²SCAN-D4 against ωB97M-V": {"on_each_member's_sign": {"agree": 6, "disagree": 0}, "on_each_pair's_order": {"agree": 14, "disagree": 0, "too_close_to_tell": 1}, "mean_difference": -0.00833, "mean_absolute_difference_as_percent_of_the_mean_size": 16.7, "mean_absolute_difference_in_changes_between_members_as_percent_of_their_mean_size": 27.1}, "B2GP-PLYP-D3(BJ) against ωB97M-V": {"on_each_member's_sign": {"agree": 6, "disagree": 0}, "on_each_pair's_order": {"agree": 14, "disagree": 0, "too_close_to_tell": 1}, "mean_difference": 0.07, "mean_absolute_difference_as_percent_of_the_mean_size": 10.3, "mean_absolute_difference_in_changes_between_members_as_percent_of_their_mean_size": 16.7}, "CCSD(T) against ωB97M-V": {"on_each_member's_sign": {"agree": 6, "disagree": 0}, "on_each_pair's_order": {"agree": 14, "disagree": 0, "too_close_to_tell": 1}, "mean_difference": 0.133, "mean_absolute_difference_as_percent_of_the_mean_size": 12.5, "mean_absolute_difference_in_changes_between_members_as_percent_of_their_mean_size": 15.8}}}, {"quantity": "the threshold at 0 K of dissociative ionisation, in eV", "methods_and_checks": ["A threshold is the least energy that an electron has to bring for the parts at rest, with no barrier or resonance calculated, and a negative one means that the step gives out energy. Single points in PySCF, in a triple-zeta basis with diffuse functions (quadruple zeta for CCSD(T)), on ωB97X-D3(BJ) structures, with a shared spin–orbit shift and, unless the value is vertical, zero-point energy. A member may never have been made. Each ion has the lowest form that any start reached. Other isomers weren't searched for, and may lie lower. The check that follows covers only the members that are marked as within it. On 16 measured thresholds of dissociative ionisation (of halomethanes, three hydrides and three carbonyls), ωB97M-V is off by a mean of 0.25 eV (2.1%), which passes the limit of 3% that was set beforehand, as do its trends."], "members": [{"member": "e⁻ + TiCl3(O2CH) → TiCl3⁺ + O2CH + 2 e⁻", "ωB97M-V": 13.0, "PBE0-D3(BJ)": 12.78, "r²SCAN-D4": 12.69, "B2GP-PLYP-D3(BJ)": 13.06, "CCSD(T)": 13.18}, {"member": "e⁻ + ZrCl3(O2CH) → ZrCl3⁺ + O2CH + 2 e⁻", "ωB97M-V": 13.18, "PBE0-D3(BJ)": 12.88, "r²SCAN-D4": 12.77, "B2GP-PLYP-D3(BJ)": 13.31, "CCSD(T)": 13.33}, {"member": "e⁻ + HfCl3(O2CH) → HfCl3⁺ + O2CH + 2 e⁻", "ωB97M-V": 13.46, "PBE0-D3(BJ)": 13.16, "r²SCAN-D4": 13.1, "B2GP-PLYP-D3(BJ)": 13.59, "CCSD(T)": 13.59}, {"member": "e⁻ + SiCl3(O2CH) → SiCl3⁺ + O2CH + 2 e⁻", "ωB97M-V": 12.87, "PBE0-D3(BJ)": 12.67, "r²SCAN-D4": 12.53, "B2GP-PLYP-D3(BJ)": 12.98, "CCSD(T)": 13.04}, {"member": "e⁻ + GeCl3(O2CH) → GeCl3⁺ + O2CH + 2 e⁻", "ωB97M-V": 12.32, "PBE0-D3(BJ)": 12.1, "r²SCAN-D4": 12.0, "B2GP-PLYP-D3(BJ)": 12.46, "CCSD(T)": 12.49}, {"member": "e⁻ + SnCl3(O2CH) → SnCl3⁺ + O2CH + 2 e⁻", "ωB97M-V": 12.33, "PBE0-D3(BJ)": 12.07, "r²SCAN-D4": 12.06, "B2GP-PLYP-D3(BJ)": 12.41, "CCSD(T)": 12.48}], "agreement": {"margin": 0.05, "all methods": {"on_each_member's_sign": {"agree": 6, "disagree": 0}, "on_each_pair's_order": {"agree": 14, "disagree": 0, "too_close_to_tell": 1}}, "PBE0-D3(BJ) against ωB97M-V": {"on_each_member's_sign": {"agree": 6, "disagree": 0}, "on_each_pair's_order": {"agree": 14, "disagree": 0, "too_close_to_tell": 1}, "mean_difference": -0.25, "mean_absolute_difference_as_percent_of_the_mean_size": 1.9, "mean_absolute_difference_in_changes_between_members_as_percent_of_their_mean_size": 9.3}, "r²SCAN-D4 against ωB97M-V": {"on_each_member's_sign": {"agree": 6, "disagree": 0}, "on_each_pair's_order": {"agree": 14, "disagree": 0, "too_close_to_tell": 1}, "mean_difference": -0.335, "mean_absolute_difference_as_percent_of_the_mean_size": 2.6, "mean_absolute_difference_in_changes_between_members_as_percent_of_their_mean_size": 10.4}, "B2GP-PLYP-D3(BJ) against ωB97M-V": {"on_each_member's_sign": {"agree": 6, "disagree": 0}, "on_each_pair's_order": {"agree": 14, "disagree": 0, "too_close_to_tell": 1}, "mean_difference": 0.108, "mean_absolute_difference_as_percent_of_the_mean_size": 0.8, "mean_absolute_difference_in_changes_between_members_as_percent_of_their_mean_size": 6.8}, "CCSD(T) against ωB97M-V": {"on_each_member's_sign": {"agree": 6, "disagree": 0}, "on_each_pair's_order": {"agree": 14, "disagree": 0, "too_close_to_tell": 1}, "mean_difference": 0.158, "mean_absolute_difference_as_percent_of_the_mean_size": 1.2, "mean_absolute_difference_in_changes_between_members_as_percent_of_their_mean_size": 3.9}}}, {"quantity": "the threshold at 0 K of dissociative attachment, with the electron on what remains, in eV", "methods_and_checks": ["A threshold is the least energy that an electron has to bring for the parts at rest, with no barrier or resonance calculated, and a negative one means that the step gives out energy. Single points in PySCF, in a triple-zeta basis with diffuse functions (quadruple zeta for CCSD(T)), on ωB97X-D3(BJ) structures, with a shared spin–orbit shift and, unless the value is vertical, zero-point energy. A member may never have been made. Each ion has the lowest form that any start reached. Other isomers weren't searched for, and may lie lower. Thresholds of attachment aren't checked against measurements."], "members": [{"member": "e⁻ + TiCl3(O2CH) → TiCl3⁻ + O2CH", "note": "ωB97M-V is 0.73 eV from CCSD(T) for this value, so the main value is unsure. CCSD(T) is unsure, since its triples move it by 0.95 eV for this value.", "ωB97M-V": 1.64, "PBE0-D3(BJ)": 1.76, "r²SCAN-D4": 2.19, "B2GP-PLYP-D3(BJ)": 2.31, "CCSD(T)": 2.37}, {"member": "e⁻ + ZrCl3(O2CH) → ZrCl3⁻ + O2CH", "note": "The methods disagree on the spin of ZrCl3⁻: the triplet is lower in PBE0-D3(BJ), by up to 0.02 eV. The relaxed ZrCl3⁻ is taken as the singlet in every method. In the reference determinant of B2GP-PLYP-D3(BJ), ZrCl3⁻ is a mixture of spins (⟨S²⟩ is 0.62, against 0.00 for a pure singlet), which makes B2GP-PLYP-D3(BJ) less sure.", "ωB97M-V": 3.87, "PBE0-D3(BJ)": 3.78, "r²SCAN-D4": 3.72, "B2GP-PLYP-D3(BJ)": 4.18, "CCSD(T)": 4.0}, {"member": "e⁻ + HfCl3(O2CH) → HfCl3⁻ + O2CH", "ωB97M-V": 4.35, "PBE0-D3(BJ)": 4.21, "r²SCAN-D4": 4.22, "B2GP-PLYP-D3(BJ)": 4.51, "CCSD(T)": 4.34}, {"member": "e⁻ + SiCl3(O2CH) → SiCl3⁻ + O2CH", "ωB97M-V": 2.09, "PBE0-D3(BJ)": 1.93, "r²SCAN-D4": 1.87, "B2GP-PLYP-D3(BJ)": 2.3, "CCSD(T)": 2.29}, {"member": "e⁻ + GeCl3(O2CH) → GeCl3⁻ + O2CH", "ωB97M-V": -0.04, "PBE0-D3(BJ)": -0.17, "r²SCAN-D4": -0.3, "B2GP-PLYP-D3(BJ)": 0.19, "CCSD(T)": 0.21}, {"member": "e⁻ + SnCl3(O2CH) → SnCl3⁻ + O2CH", "ωB97M-V": -0.43, "PBE0-D3(BJ)": -0.61, "r²SCAN-D4": -0.7, "B2GP-PLYP-D3(BJ)": -0.4, "CCSD(T)": -0.29}], "agreement": {"margin": 0.05, "all methods": {"on_each_member's_sign": {"agree": 5, "disagree": 1}, "on_each_pair's_order": {"agree": 14, "disagree": 1}}, "PBE0-D3(BJ) against ωB97M-V": {"on_each_member's_sign": {"agree": 5, "disagree": 0, "too_close_to_tell": 1}, "on_each_pair's_order": {"agree": 15, "disagree": 0}, "mean_difference": -0.0967, "mean_absolute_difference_as_percent_of_the_mean_size": 6.6, "mean_absolute_difference_in_changes_between_members_as_percent_of_their_mean_size": 4.8}, "r²SCAN-D4 against ωB97M-V": {"on_each_member's_sign": {"agree": 5, "disagree": 0, "too_close_to_tell": 1}, "on_each_pair's_order": {"agree": 14, "disagree": 1}, "mean_difference": -0.08, "mean_absolute_difference_as_percent_of_the_mean_size": 12.7, "mean_absolute_difference_in_changes_between_members_as_percent_of_their_mean_size": 12.6}, "B2GP-PLYP-D3(BJ) against ωB97M-V": {"on_each_member's_sign": {"agree": 5, "disagree": 0, "too_close_to_tell": 1}, "on_each_pair's_order": {"agree": 14, "disagree": 0, "too_close_to_tell": 1}, "mean_difference": 0.268, "mean_absolute_difference_as_percent_of_the_mean_size": 13.0, "mean_absolute_difference_in_changes_between_members_as_percent_of_their_mean_size": 10.2}, "CCSD(T) against ωB97M-V": {"on_each_member's_sign": {"agree": 5, "disagree": 0, "too_close_to_tell": 1}, "on_each_pair's_order": {"agree": 14, "disagree": 1}, "mean_difference": 0.24, "mean_absolute_difference_as_percent_of_the_mean_size": 11.8, "mean_absolute_difference_in_changes_between_members_as_percent_of_their_mean_size": 11.4}}}]}